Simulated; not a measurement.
{"material": "amorphous SiO₂/largely crystalline HfO₂ with an oxide layer of 75% Nb and 25% Sn", "family": "dipole layers between amorphous silica and largely crystalline hafnia", "design": {"dopant": "Nb", "codopant": "Sn", "share": 25}, "added_cations_1e14_per_cm2": {"Nb": 5.44, "Sn": 1.81}, "method": "Learned potentials made this structure. NEP89 quenched the two films, and PET-MAD relaxed them, and then, with every mass set to 25 u, melted the middle of the stack at 5000 K, held it at 3200 K for 4.5 ps, cooled it to 1400 K in 9 ps and then to 100 K, and relaxed it. r²SCAN at 500 eV (PAW, Γ point, dipole correction) then relaxed it for up to 12 steps, towards 0.12 eV/Å. Atoms tagged 0 stayed where the potentials put them, and those tagged 2 moved as one body. The undoped stacks' and crystalline oxides' values were calculated beforehand in the DFT code, with the same PAW files. A threshold shift is the vacuum step of a blank, which is the same stack with a layer of HfO₂, less this stack's.", "check_against_measurements": "This method missed its check: for six elements, differences between mean shifts were 0.32 V off, where 0.25 was allowed and predicting no change gives 0.44. That supports a large change's direction, and not its size. The other quantities are unchecked. No measured shift was compared for Nb. No measured shift was compared for Sn.", "limits": "There is no silicon channel, gate metal or fixed charge, and the layer was put at the interface by hand. The potentials have no explicit long-range electrostatics. PET-MAD's energies favour large dipoles more than r²SCAN's do, so it probably exaggerates differences between layers. The slab's free faces can set its gap. The melt's height is fixed by an assumed volume for each oxide, which the added thickness mostly repeats.", "note": "This is one small glass. Its step scatters from glass to glass by 0.6 to 1.2 V, depending on the layer, so only the mean of many is a prediction. A state's shares are as the DFT code divides it among the atoms, and another division would give other shares.", "zero_of_the_shifts": "The blank only adds HfO₂ to HfO₂, which should shift nothing, yet its vacuum step lies 0.26 ± 0.05 V from that of the stack with no layer, for an unknown cause. So the zero of these shifts is unsure by about that much, and those from the blank were mostly more negative than the measured ones. This layer's mean shift is negative from the blank and positive from the stack with no layer, so the calculation doesn't show which way it moves a threshold.", "threshold_shift_of_all_cells_V": {"mean": -0.261, "standard_error": 0.077, "cells": 123, "mean_from_the_stack_with_no_layer": 0.012}, "r2SCAN": {"vacuum_step_hafnia_less_silica_eV": -1.273, "slab_gap_eV": 2.741, "highest_filled_state_shares": {"O": 0.95, "Si": 0.0, "Hf": 0.03, "Nb": 0.01, "Sn": 0.01}, "lowest_empty_state_shares": {"O": 0.47, "Si": 0.0, "Hf": 0.03, "Nb": 0.13, "Sn": 0.37}, "threshold_shift_V": -0.387, "largest_force_left_eV_per_angstrom": 0.069, "dopants": {"Nb": {"effective_coordination_number": 4.53, "oxygen_bond_angstrom": 1.911, "share_of_its_oxygens_on_Si": 0.04, "share_of_its_oxygens_on_Hf": 0.52}, "Sn": {"effective_coordination_number": 4.14, "oxygen_bond_angstrom": 1.965, "share_of_its_oxygens_on_Si": 0.11, "share_of_its_oxygens_on_Hf": 0.44}}, "Si_O_Si_bridges": 47, "oxygens_on_one_Si": 2, "O_O_bonds": 0}, "structure_from_the_learned_potentials": {"cell_angstrom": [10.5, 10.5, 30.0], "elements": "O O O O O O Si O O O O Si O Si O O O O O O Si Si O O O Si O O Si Si O O Si O O O Si Si O O O Si O Si O Si O O O O O Si Si Si O O Si Si O Si O Si O Si O O O Si O O O Si O Hf Hf O O Hf O Hf Hf O O Hf O O Hf O O O O O Hf Hf Hf O O O O O O Hf O Hf O O O Hf O Hf O Hf Hf Hf O O Hf O O O O O O Hf O O O O O O O O Hf O O O Hf Hf O O Hf Hf O O O O O Nb O O O O Nb O O O Nb O Nb O O Nb O Sn O Sn O Nb O O O", "tags": "011100101001001010101011100101000010110010110100011001110010010011011101122211221122222221111111222122221222111221111121211112221121122121222111111111111111111111111111111", "positions_angstrom": [[5.513, 0.102, 5.711], [9.865, 0.657, 10.098], [0.038, 6.366, 12.263], [6.165, 7.085, 10.464], [1.048, 9.253, 6.474], [4.401, 6.578, 8.599], [4.31, 3.563, 9.815], [0.268, 1.223, 5.67], [5.253, 0.845, 12.71], [9.171, 1.807, 7.656], [7.974, 6.078, 5.542], [4.253, 2.076, 12.438], [6.774, 4.021, 6.52], [9.333, 6.546, 8.283], [7.727, 0.548, 12.738], [2.059, 8.61, 8.788], [9.866, 8.899, 11.503], [5.366, 3.629, 8.601], [9.367, 6.778, 9.902], [2.837, 3.448, 9.161], [5.062, 7.736, 9.507], [8.251, 4.642, 6.32], [4.454, 4.859, 10.79], [8.034, 7.051, 12.232], [4.57, 3.626, 13.11], [6.03, 10.327, 8.725], [4.247, 4.987, 6.557], [6.404, 0.107, 10.31], [10.263, 1.562, 8.808], [2.452, 8.774, 10.321], [8.074, 7.434, 7.728], [4.642, 2.486, 6.302], [9.298, 1.867, 6.036], [9.106, 3.44, 5.598], [0.308, 0.803, 12.593], [2.879, 0.58, 6.21], [6.424, 10.457, 11.965], [1.54, 6.115, 11.687], [4.71, 0.629, 8.184], [7.489, 8.835, 5.615], [2.842, 1.581, 13.043], [4.408, 0.924, 6.594], [1.99, 7.582, 11.264], [1.297, 2.093, 12.851], [7.22, 0.104, 7.671], [4.306, 5.123, 12.381], [5.75, 8.758, 8.488], [9.016, 5.047, 7.709], [2.831, 7.26, 6.654], [1.441, 2.945, 11.477], [1.702, 10.088, 10.866], [1.318, 0.357, 6.59], [1.547, 7.996, 7.38], [1.463, 3.652, 10.032], [2.746, 5.552, 12.653], [1.381, 5.233, 10.335], [7.268, 7.373, 6.295], [4.265, 6.544, 6.977], [6.163, 8.888, 12.374], [5.257, 3.793, 6.989], [1.049, 0.831, 8.127], [6.447, 7.324, 12.037], [5.643, 7.14, 6.335], [7.098, 10.354, 6.059], [4.418, 2.31, 10.84], [4.064, 8.688, 10.387], [0.276, 7.023, 7.663], [0.133, 10.332, 11.288], [5.436, 6.242, 12.804], [0.206, 3.066, 9.236], [8.124, 0.929, 5.398], [9.448, 7.298, 11.46], [2.263, 7.154, 20.262], [0.471, 1.866, 24.172], [0.472, 7.12, 24.17], [5.724, 3.019, 24.593], [4.263, 5.143, 15.626], [5.824, 3.37, 19.186], [9.225, 8.27, 24.595], [9.222, 9.705, 23.066], [0.466, 0.842, 20.456], [9.247, 9.955, 20.917], [2.217, 8.268, 24.596], [7.471, 7.122, 24.175], [7.471, 0.616, 22.585], [3.971, 0.616, 22.583], [2.222, 4.454, 23.073], [5.722, 8.27, 24.602], [9.222, 5.828, 24.543], [5.699, 4.68, 20.904], [4.447, 6.99, 18.363], [3.91, 4.332, 19.022], [5.787, 8.609, 19.251], [2.174, 8.732, 19.118], [7.489, 0.91, 20.519], [9.247, 4.756, 20.891], [7.475, 3.342, 22.778], [3.972, 5.867, 22.588], [0.475, 5.859, 22.59], [1.916, 2.99, 16.958], [0.473, 3.333, 22.781], [3.971, 7.118, 24.174], [5.719, 0.578, 24.54], [2.221, 9.703, 23.065], [4.538, 1.689, 18.525], [0.472, 8.583, 22.772], [2.224, 5.826, 24.544], [5.723, 4.459, 23.069], [0.421, 9.721, 19.114], [4.036, 0.758, 20.435], [6.399, 6.805, 16.002], [5.721, 9.707, 23.071], [9.225, 4.457, 23.072], [7.46, 6.062, 20.465], [5.652, 9.904, 20.904], [2.189, 4.75, 20.949], [4.782, 0.514, 16.937], [5.976, 3.686, 17.119], [2.22, 3.015, 24.601], [6.938, 2.886, 14.44], [3.972, 3.341, 22.784], [9.221, 1.971, 20.769], [3.957, 9.724, 18.894], [3.96, 5.839, 20.393], [0.655, 5.367, 16.051], [9.221, 0.576, 24.539], [3.973, 8.59, 22.786], [0.471, 0.609, 22.587], [7.459, 4.677, 19.07], [5.69, 1.98, 20.759], [7.471, 5.868, 22.591], [2.272, 9.946, 20.902], [0.436, 5.967, 20.436], [9.222, 3.018, 24.598], [5.72, 5.828, 24.543], [5.822, 9.067, 17.134], [7.472, 1.872, 24.168], [2.045, 3.329, 18.874], [7.471, 8.59, 22.784], [2.22, 0.573, 24.537], [3.971, 1.868, 24.169], [9.168, 3.367, 19.082], [0.326, 2.065, 18.89], [7.493, 9.859, 19.194], [6.604, 0.875, 16.133], [0.506, 4.613, 18.984], [5.635, 7.16, 20.636], [5.409, 3.511, 15.441], [0.834, 3.049, 14.042], [9.112, 9.013, 17.35], [0.57, 8.161, 15.06], [10.427, 7.148, 18.616], [7.633, 8.418, 16.347], [4.365, 2.066, 15.588], [2.97, 0.018, 16.269], [7.775, 9.45, 14.907], [4.655, 6.782, 16.427], [3.891, 7.917, 15.143], [9.131, 8.692, 19.347], [2.359, 1.92, 20.356], [9.267, 3.55, 17.108], [7.764, 1.121, 14.662], [9.402, 1.543, 15.23], [2.256, 8.92, 15.566], [7.519, 7.457, 18.842], [0.256, 3.226, 15.92], [1.977, 7.892, 17.264], [0.07, 6.963, 16.59], [9.211, 7.322, 20.731], [8.835, 6.886, 15.972], [7.479, 2.144, 18.921]]}, "structure_after_r2SCAN": {"cell_angstrom": [10.5, 10.5, 30.0], "elements": "O O O O O O Si O O O O Si O Si O O O O O O Si Si O O O Si O O Si Si O O Si O O O Si Si O O O Si O Si O Si O O O O O Si Si Si O O Si Si O Si O Si O Si O O O Si O O O Si O Hf Hf O O Hf O Hf Hf O O Hf O O Hf O O O O O Hf Hf Hf O O O O O O Hf O Hf O O O Hf O Hf O Hf Hf Hf O O Hf O O O O O O Hf O O O O O O O O Hf O O O Hf Hf O O Hf Hf O O O O O Nb O O O O Nb O O O Nb O Nb O O Nb O Sn O Sn O Nb O O O", "tags": "011100101001001010101011100101000010110010110100011001110010010011011101122211221122222221111111222122221222111221111121211112221121122121222111111111111111111111111111111", "positions_angstrom": [[5.513, 0.102, 5.711], [9.865, 0.632, 10.078], [0.068, 6.345, 12.267], [6.177, 7.047, 10.436], [1.048, 9.253, 6.474], [4.401, 6.578, 8.599], [4.311, 3.524, 9.804], [0.268, 1.223, 5.67], [5.345, 0.794, 12.666], [9.171, 1.807, 7.656], [7.974, 6.078, 5.542], [4.312, 1.991, 12.378], [6.774, 4.021, 6.52], [9.333, 6.546, 8.283], [7.844, 0.393, 12.619], [2.059, 8.61, 8.788], [9.882, 8.853, 11.466], [5.366, 3.629, 8.601], [9.381, 6.74, 9.898], [2.837, 3.448, 9.161], [5.074, 7.729, 9.501], [8.251, 4.642, 6.32], [4.457, 4.81, 10.782], [8.055, 6.998, 12.208], [4.65, 3.53, 13.049], [6.03, 10.327, 8.725], [4.247, 4.987, 6.557], [6.432, 0.075, 10.289], [10.263, 1.562, 8.808], [2.472, 8.739, 10.318], [8.074, 7.434, 7.728], [4.642, 2.486, 6.302], [9.298, 1.867, 6.036], [9.106, 3.44, 5.598], [0.327, 0.747, 12.559], [2.879, 0.58, 6.21], [6.478, 10.375, 11.922], [1.571, 6.074, 11.705], [4.71, 0.629, 8.184], [7.489, 8.835, 5.615], [2.906, 1.47, 12.972], [4.408, 0.924, 6.594], [2.048, 7.528, 11.258], [1.37, 1.995, 12.769], [7.22, 0.104, 7.671], [4.337, 5.048, 12.373], [5.75, 8.758, 8.488], [9.016, 5.047, 7.709], [2.831, 7.26, 6.654], [1.52, 2.827, 11.398], [1.709, 10.041, 10.863], [1.318, 0.357, 6.59], [1.547, 7.996, 7.38], [1.465, 3.623, 10.014], [2.78, 5.487, 12.659], [1.372, 5.188, 10.368], [7.268, 7.373, 6.295], [4.265, 6.544, 6.977], [6.168, 8.82, 12.349], [5.257, 3.793, 6.989], [1.049, 0.831, 8.127], [6.47, 7.259, 12.007], [5.643, 7.14, 6.335], [7.098, 10.354, 6.059], [4.447, 2.241, 10.784], [4.084, 8.682, 10.388], [0.276, 7.023, 7.663], [0.134, 10.287, 11.252], [5.481, 6.16, 12.769], [0.189, 3.069, 9.229], [8.124, 0.929, 5.398], [9.474, 7.255, 11.453], [2.484, 6.783, 19.995], [0.673, 1.483, 23.923], [0.674, 6.738, 23.921], [5.926, 2.636, 24.344], [4.48, 4.923, 15.42], [6.03, 3.021, 18.969], [9.427, 7.887, 24.346], [9.424, 9.323, 22.817], [0.674, 0.492, 20.217], [9.437, 9.579, 20.673], [2.419, 7.885, 24.347], [7.673, 6.739, 23.926], [7.673, 0.233, 22.336], [4.173, 0.233, 22.334], [2.424, 4.072, 22.824], [5.924, 7.887, 24.354], [9.424, 5.445, 24.295], [5.905, 4.325, 20.672], [4.647, 6.694, 18.077], [4.125, 3.994, 18.798], [5.99, 8.259, 18.978], [2.368, 8.385, 18.886], [7.685, 0.538, 20.27], [9.457, 4.394, 20.649], [7.677, 2.96, 22.53], [4.174, 5.485, 22.339], [0.677, 5.476, 22.342], [2.134, 2.698, 16.754], [0.675, 2.95, 22.532], [4.173, 6.736, 23.926], [5.921, 0.195, 24.291], [2.423, 9.32, 22.816], [4.75, 1.349, 18.288], [0.674, 8.2, 22.523], [2.426, 5.443, 24.296], [5.925, 4.076, 22.82], [0.62, 9.397, 18.881], [4.246, 0.393, 20.19], [6.628, 6.54, 15.68], [5.923, 9.324, 22.822], [9.427, 4.074, 22.823], [7.654, 5.715, 20.23], [5.869, 9.534, 20.635], [2.395, 4.373, 20.701], [4.989, 0.228, 16.673], [6.185, 3.42, 16.93], [2.422, 2.632, 24.352], [7.189, 2.677, 14.276], [4.174, 2.958, 22.535], [9.422, 1.591, 20.544], [4.149, 9.383, 18.632], [4.164, 5.481, 20.162], [0.853, 5.133, 15.924], [9.423, 0.193, 24.29], [4.175, 8.207, 22.537], [0.673, 0.226, 22.338], [7.658, 4.336, 18.857], [5.886, 1.613, 20.532], [7.673, 5.486, 22.342], [2.479, 9.568, 20.655], [0.656, 5.613, 20.197], [9.424, 2.635, 24.349], [5.922, 5.445, 24.294], [6.026, 8.743, 16.853], [7.674, 1.489, 23.919], [2.26, 2.996, 18.68], [7.673, 8.207, 22.535], [2.422, 0.19, 24.288], [4.173, 1.485, 23.92], [9.367, 3.025, 18.891], [0.533, 1.736, 18.669], [7.713, 9.518, 18.9], [6.849, 0.604, 15.959], [0.722, 4.276, 18.756], [5.828, 6.806, 20.365], [5.64, 3.294, 15.247], [0.915, 3.009, 13.908], [9.387, 8.616, 17.1], [0.753, 7.912, 14.773], [10.696, 6.838, 18.406], [7.866, 8.114, 16.072], [4.622, 1.826, 15.367], [3.204, -0.227, 15.944], [8.045, 9.209, 14.696], [4.885, 6.58, 16.153], [4.062, 7.68, 14.871], [9.344, 8.333, 19.114], [2.57, 1.545, 20.121], [9.42, 3.32, 16.932], [8.012, 0.922, 14.532], [9.654, 1.302, 15.127], [2.431, 8.696, 15.256], [7.731, 7.111, 18.606], [0.447, 3.024, 15.805], [2.143, 7.714, 16.978], [0.255, 6.757, 16.356], [9.418, 6.959, 20.492], [9.056, 6.606, 15.631], [7.685, 1.801, 18.702]]}, "run_times": ["melt and quench of 2 cells with the learned potential PET-MAD, 64 runs (171 atoms): 3,361 to 6,929 s each on 4 vCPUs (AMD EPYC, Intel Xeon).", "r²SCAN relaxation, 128 runs (171 atoms): 155 to 892 s each on 16 vCPUs (AMD EPYC, Intel Xeon).", "HSE06 single point, 4 runs (171 atoms): 633 to 824 s each on 16 vCPUs (AMD EPYC, Intel Xeon)."]}